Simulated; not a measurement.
{"formula": "Cu3AsS4", "space_group": "Pmn2_1", "property": "point defect", "of": {"defect": "Mn on Cu's site", "site": ["Cu", "4b", 0.2494, 0.3285, 0.5047]}, "method": {"name": "r²SCAN supercell at one k-point, searched from several starting structures in PBEsol, corrected for its size, and set against HSE06's band edges", "program": "VASP 6.6.1, with our DFT code for the band edges and the permittivity, and pydefect 0.10.1 for the correction", "known_error": "Twenty-nine levels of Ti to Cu, nearly all in tetrahedral semiconductors, were 0.2 eV from measured ones on average, but both in gaps of over 3.5 eV were 0.8 too high; formation energies were 0.5 eV off for Schottky and Frenkel pairs, nearly all in halides, and a like calculation of neutral oxygen vacancies was 0.8 eV off."}, "notes": ["Only the nearest neighbours are listed, so longer bonds may be left out.", "The remaining notes are on the crystal's structure and ground state.", "r²SCAN puts Cu's and Ag's filled d levels too high, so such a compound's gap is typically 0.6 to 1.1 eV too narrow, and can close."], "caution": "Some of these results are doubtful; see the notes after them.", "structure": {"cell": {"a": 7.373, "b": 6.407, "c": 6.127}, "sites": [["Cu", "2a", 0, 0.1595, 0], ["Cu", "4b", 0.2494, 0.3285, 0.5047], ["As", "2a", 0, 0.83, 0.498], ["S", "2a", 0, 0.1575, 0.3719], ["S", "2a", 0, 0.8268, 0.8646], ["S", "4b", 0.2489, 0.6626, 0.3747]], "relaxed_in": "r²SCAN", "starting_structure": "a measured one from the Crystallography Open Database"}, "values": {"host_band_gap_eV": 0.94, "stable_charges": [0], "further_charges_may_be_stable": true, "transition_levels": [], "formation_energy_with_fermi_level_at_valence_band_top_eV": {"0": 2.8}, "formation_energy_with_fermi_level_in_mid_gap_eV": 2.8, "growth_for_these_energies": {"favours_the_defect": "most", "chemical_potentials_from_elements_at_0_K_eV": {"Mn": -2.47, "Cu": -0.58}, "in_equilibrium_with": ["the phases into which the crystal would decompose, in its place", "solid Cu₉As₄S₁₂ (structure by analogy)", "solid CuMn₂S₄ (structure by analogy)"]}, "unpaired_electrons": {"0": 2}}, "ground_state": {"method": "r²SCAN", "program": "our DFT code", "energy_above_hull_meV_per_atom": 24, "magnetic_order": "none"}, "notes_on_the_results": {"notes": ["Charges from +4 to 0 were calculated, in a supercell of 64 atoms whose images lie 11.5 Å apart. There, at one mean-value k-point, away from Γ, VASP relaxed 22 defect structures with PBEsol, and then, with r²SCAN, the best at each charge that the defect held. A relaxation stops, often at its first step in the second functional, once it is predicted to gain under 4 meV more in the first or 8 meV in the second, and that gain is counted. One that runs out of steps may have up to 50 meV left. The size correction (after Kumagai and Oba) uses a static permittivity of 13.2 to 14.4 by axis, from our DFT code's perturbation theory with r²SCAN. That functional gives this crystal a direct gap of only 0.16 eV, so the permittivity is a rough one, from a coarse k-mesh that avoids the points of high symmetry. Of two sites it is on the one that is lowest at a charge of +4, by 0.02 eV in PBEsol. Its other charges were started only there, and on another site its levels may differ.", "Aligned by the mean electrostatic potential, HSE06's valence-band top lies 0.61 eV below r²SCAN's, and its conduction-band bottom 0.15 eV above r²SCAN's, whose gap is 0.18 eV with the supercell's settings. Unless it is said below, a deep level stays put while those edges move, so its depth changes by that edge's shift.", "The defect is neutral at every Fermi level, with no level in the gap. At a charge of 0 the hole has a wide orbital made of the band's own states, so that hole's energy is counted from the valence-band top, and moves with it from r²SCAN to HSE06.", "At a charge of 0, with two unpaired electrons and 67% of the atoms' spin on one Mn, it has 4 S at 2.21 to 2.35 Å, where Cu had 4 S at 2.28 Å, and one S atom has moved 1.0 Å off its site.", "These energies put the crystal 24 meV per atom above its competing phases of other formulas, which is within the functional's error, so it is taken as level with them, which narrows the chemical potentials' range or fixes them.", "Where Mn has a partly filled d or f shell, its levels are less sure, since r²SCAN misplaces such a shell. No run was made at a negative charge, since the search stops where PBEsol shows no level of the defect's own for more electrons, so such a state isn't ruled out.", "Another form of this crystal is 2 meV per atom lower, so this one may be unstable to a distortion that this supercell can't hold."]}, "run_times": {"this_property": ["Our DFT code, r²SCAN single point (16 atoms, 36 k-points): 14 s on 4 vCPUs (AMD EPYC).", "Our DFT code, HSE06 single point with band energies, 2 runs (16 atoms, 54 k-points): 2.5 min (bands at 2 k-points) and 2.8 min (bands at 4 k-points) on 16 vCPUs (AMD EPYC).", "Our DFT code, HSE06 single point (16 atoms, 54 k-points): 87 s on 16 vCPUs (AMD EPYC).", "Our DFT code, r²SCAN single point with band energies (16 atoms, 64 k-points, bands at 4 k-points): 14 s on 4 vCPUs (AMD EPYC).", "Our DFT code, r²SCAN DFPT permittivity and Born charges with their ground state (16 atoms, 36 k-points): 4.2 min on 16 vCPUs (AMD EPYC).", "Our DFT code, r²SCAN DFPT Γ-point phonons with their ground state (16 atoms, 36 k-points): 45 min on 16 vCPUs (AMD EPYC).", "pydefect, finite-size charge corrections, 15 runs: 2 to 3 s each on 4 vCPUs, summing to 36 s.", "Its runs, timed or not, include those on the perfect crystal, and any on an element, but not those behind its hull of competing phases."]}}